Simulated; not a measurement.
{"formula": "RhPt6Ga", "space_group": "Fmmm", "property": "magnetic moments under pressure", "method": {"name": "r²SCAN, from cells of slightly less and more volume with the shape and atoms relaxed, at 0 K", "program": "dft", "known_error": "In our tests of r²SCAN on three strongly magnetic metals, the net moment's fall with pressure was within 12% of the measured one in two of them, but three times too small in YFe₂, and in 29 crystals whose d ln m/d ln V was 1 or more, another meta-GGA found no magnetic order in half, and typically differed by a factor of two in the rest."}, "notes": ["The values leave out spin–orbit coupling."], "caution": "The crystal's structure or ground state is in some doubt; see the notes after the results.", "values": {"log_moment_slope_with_log_volume": 18.1, "hydrostatic_bulk_modulus_GPa": 250}, "structure": {"cell": {"a": 5.489, "b": 7.788, "c": 11.194}, "sites": [["Rh", "4a", 0, 0, 0], ["Pt", "8i", 0, 0, 0.2474], ["Pt", "16j", 0.25, 0.25, 0.1219], ["Ga", "4b", 0, 0, 0.5]], "relaxed_in": "r²SCAN", "starting_structure": "a calculated one from the Alexandria database"}, "ground_state": {"method": "r²SCAN", "program": "dft", "energy_above_hull_meV_per_atom": 45, "magnetic_order": "ferromagnetic", "kind_of_order_is_decided_in_this_method": false}, "notes_on_the_results": {"notes": ["With 2% less and more volume (steps of 0.02 in ln V), and the shape and atoms relaxed, in the same magnetic order, the pressure changes by +5.27 and −4.71 GPa, which is a bulk modulus of 250 GPa. Each 1% of volume changes a by 0.30%, b by 0.33% and c by 0.38%.", "The integral of the spin density's size, which is 0.11 μB per atom, changes by −39.82% when squeezed and by +32.64% when stretched, so d ln m/d ln V is 18.11. The net moment changes by −0.310 and +0.253 μB per formula unit.", "The remaining notes are on the crystal's structure and ground state.", "The magnetic order is undecided, since the lowest states are too close to rank with confidence. DFT often gives a metal weak moments that the real one lacks, so this one's may not be real.", "The moments vanish in a run with spin–orbit coupling, so the magnetic order that is given may exist only without it."]}, "run_times": {"this_property": ["r²SCAN relaxation in a fixed cell, 10 runs (8 atoms, 972 k-points, spin-polarised): from 15 s (1 step) to 50 s (2 steps) on 16 vCPUs, summing to 5.0 min."]}}